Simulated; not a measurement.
{"formula": "YPdSb", "space_group": "F-43m", "property": "electronic permittivity and Born charges", "method": {"name": "HSE06 perturbation theory, with the ions held, on the structure from r²SCAN", "program": "dft", "known_error": "In our tests of HSE06 on 19 crystals without moments, the electronic permittivity was typically 2% from the measured one, and at worst 35% too low."}, "notes": ["The indices and the reflectance, at normal incidence, hold well below the gap and above the vibrations, and the polarisability is by Clausius and Mossotti's relation.", "The structure's stability wasn't tested in HSE06.", "The values leave out spin–orbit coupling."], "caution": "Some of these results are doubtful; see the notes after them.", "values": {"electronic_permittivity": 14.5, "refractive_index": 3.8, "principal_refractive_indices": [3.801, 3.801, 3.801], "birefringence": 0.0, "reflectance_below_the_gap": 0.34, "electronic_polarisability_Å3_per_formula_unit": 13.9, "electronic_permittivity_tensor": [[14.5, 0, 0], [0, 14.5, 0], [0, 0, 14.5]], "born_charges_e": [{"site": "Y", "mean": 2.54}, {"site": "Pd", "mean": -1.7}, {"site": "Sb", "mean": -0.85}]}, "structure": {"cell": {"a": 6.575}, "sites": [["Y", "4a", 0, 0, 0], ["Pd", "4c", 0.25, 0.25, 0.25], ["Sb", "4b", 0.5, 0.5, 0.5]], "relaxed_in": "r²SCAN", "starting_structure": "a calculated one from the Materials Project"}, "ground_state": {"method": "r²SCAN", "program": "dft", "energy_above_hull_meV_per_atom": 0, "magnetic_order": "none"}, "notes_on_the_results": {"notes": ["Where the gap without exact exchange is narrow or closed, as it is here, HSE06's electronic permittivity can be far off.", "The remaining notes are on the crystal's structure and ground state.", "Without spin–orbit coupling, a narrow gap in r²SCAN of a compound of Sb, Te, Hg or Tl can be too wide as well as too narrow."]}, "run_times": {"this_property": ["HSE06 single point (3 atoms, 5×5×5 k-mesh): 7 s on 16 vCPUs (AMD EPYC).", "HSE06 DFPT permittivity and Born charges with their ground state (3 atoms, 5×5×5 k-mesh, 8×8×8 non-uniform k-mesh for the field's response in a reduced basis, 3×3×3 k-mesh for the exact exchange in that response): 1.7 min on 16 vCPUs (AMD EPYC).", "Together these used 29 vCPU-minutes."]}}